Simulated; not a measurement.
{"formula": "AgAuTe4", "space_group": "P2/c", "property": "the elastic constants, and the bulk, shear and Young's moduli", "method": {"name": "small strains, starting from the crystal as relaxed in r²SCAN+rVV10", "program": "our DFT code", "run_in": "r²SCAN+rVV10", "as_run": ["Our DFT code strained the relaxed crystal, in r²SCAN+rVV10."], "by_quantity": ["bulk modulus: r²SCAN+rVV10, Hill's mean"], "in_general": "The cell is strained slightly along each independent direction, its atoms are relaxed, and the elastic constants are read from the stresses, in the ground state's own method and magnetic order. The moduli are Hill's means for a dense polycrystal at 0 K. They say how a perfect crystal gives at first, and nothing of when it yields or breaks. Our DFT code, VASP or ABINIT gives the forces and stresses, and our own scripts fit the constants to them. Outside our DFT code they also relax the atoms, and they correct VASP's stress for its cutoff."}, "notes": ["Our DFT code strained the relaxed crystal, in r²SCAN+rVV10."], "structure": {"cell": {"a": 8.928, "b": 4.51, "c": 10.204, "beta": 124.06}, "sites": [["Ag", "2e", 0, 0.0196, 0.25], ["Au", "2b", 0.5, 0.5, 0], ["Te", "4g", 0.2036, 0.4686, 0.2046], ["Te", "4g", 0.3071, 0.0992, 0.0453]], "relaxed_in": "r²SCAN+rVV10", "starting_structure": "a measured one from the Crystallography Open Database"}, "values": {"bulk_modulus_in_GPa": 36, "shear_modulus_in_GPa": 21, "Young's_modulus_in_GPa": 53}, "notes_on_the_results": {"notes": ["Elastic constants in GPa (atoms relaxed under strains of about 2%, x along a and y in the plane of a and b): C₁₁ = 64.9, C₁₂ = 27.8, C₁₃ = 24.2, C₂₂ = 44.5, C₂₃ = 18.7, C₃₃ = 87.9, C₄₄ = 16.8, C₅₅ = 27.1, C₆₆ = 29.3, C₁₅ = −4.5, C₂₅ = −6.6, C₃₅ = 9.0, C₄₆ = −7.2.", "A polycrystal, by Hill's mean: bulk modulus 36.2 GPa, shear modulus 21.0 GPa, Young's modulus 52.8 GPa, Poisson's ratio 0.26."]}, "run_times": {"this_calculation": ["Our DFT code, r²SCAN+rVV10 relaxation in a fixed cell for the elastic constants, 8 runs (12 atoms, 686 k-points): from 2.9 min (6 steps) to 15 min (7 steps) on 16 vCPUs, summing to 51 min."]}}